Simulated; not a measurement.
{"formula": "In2TeO6", "space_group": "P321", "property": "point defect", "of": {"defect": "Cr on In's site", "site": ["In", "3f", 0.7065, 0, 0.5]}, "method": {"name": "HSE06 supercell at one k-point, with the atoms held where r²SCAN left them after a search in PBEsol, and corrected for its size", "program": "VASP 6.6.1, with our DFT code for the band gap and the permittivities, and pydefect 0.10.1 for the correction", "known_error": "Twelve levels of V to Ni in five semiconductors, none an oxide or halide, lay 0.2 eV too near the valence band on average and up to 0.75."}, "notes": ["Only the nearest neighbours are listed, so longer bonds may be left out.", "The remaining notes are on the crystal's structure and ground state.", "The gap of an oxide of Zn, Cd, In or tetravalent Sn in r²SCAN is often half the real one."], "caution": "Some of these results are doubtful; see the notes after them.", "structure": {"cell": {"a": 8.923, "c": 4.845}, "sites": [["In", "3e", 0.3698, 0, 0], ["In", "3f", 0.7065, 0, 0.5], ["Te", "1a", 0, 0, 0], ["Te", "2d", "1/3", "2/3", 0.4913], ["O", "6g", 0.0864, 0.2059, 0.2194], ["O", "6g", 0.1285, 0.5887, 0.2677], ["O", "6g", 0.2206, 0.46, 0.7148]], "relaxed_in": "r²SCAN", "starting_structure": "a calculated one from the Materials Project"}, "values": {"host_band_gap_eV": 3.09, "stable_charges": [2, 1, 0], "further_charges_may_be_stable": true, "transition_levels": [{"charges": "+2/+1", "above_valence_band_eV": 0.42, "below_conduction_band_eV": 2.66}, {"charges": "+1/0", "above_valence_band_eV": 1.27, "below_conduction_band_eV": 1.82}]}, "ground_state": {"method": "r²SCAN", "program": "our DFT code", "energy_above_hull_meV_per_atom": 0, "magnetic_order": "none"}, "notes_on_the_results": {"notes": ["Charges from +3 to −1 were calculated, in a supercell of 81 atoms whose images lie 10.2 Å apart. There, at one mean-value k-point, away from Γ, VASP relaxed 32 defect structures with PBEsol, and then, with r²SCAN, the best at each charge that the defect held. A relaxation stops, often at its first step in the second functional, once it is predicted to gain under 4 meV more in the first or 8 meV in the second, and that gain is counted. One that runs out of steps may have up to 50 meV left. The size correction (after Kumagai and Oba) uses a static permittivity of 11.3 to 11.7 by axis. Of two sites it is on the one that is lowest at a charge of +3, by 0.65 eV in PBEsol. Its other charges were started only there, and on another site its levels may differ.", "VASP then ran HSE06 on five of the defect's structures and on the perfect cell, with the atoms held. Those are the states that were stable in r²SCAN or might become so, with any other spin that lay lowest in PBEsol but that neither of the two could hold, and the hybrid hasn't tested any other charge. The valence-band top is the perfect cell's highest level, moved by r²SCAN's step from its k-point to the true top, and the gap of 3.1 eV is HSE06's by our DFT code. These values leave out spin–orbit coupling, which hardly changes the ground state's gap.", "The study in r²SCAN has these doubts. At a charge of +3, but for the move of the valence-band top to HSE06's, holes are bound hardly more deeply than in the perfect crystal, if at all, and may lie on the host. So that charge isn't counted. Whether a charge more positive than +2 is stable isn't known, since that turns on an energy that this method can't give. The hybrid ran only on its structures, so a level beside a charge of +3 isn't settled here either.", "As the Fermi level rises through the gap, the defect's charge goes from +2 to +1, then 0. (+2/+1) lies 0.42 eV above the valence-band top and 2.66 eV below the conduction-band bottom. (+1/0) lies 1.27 eV above the valence-band top and 1.82 eV below the conduction-band bottom. No negative state was found to be stable in the gap.", "Counting from the valence-band top, the study from r²SCAN's energies, in the same gap, has (+3/+2) at 0.46 eV; (+2/+1) at 0.97 eV; (+1/0) at 1.74 eV. Not all of that study's levels are settled.", "At a charge of +2, with one unpaired electron and 78% of the atoms' spin on one Cr, it has 6 O at 1.73 to 2.01 Å, where In had 6 O at 2.11 to 2.21 Å. At a charge of +1, with two unpaired electrons and 89% of the atoms' spin on one Cr, it has 6 O at 1.90 to 1.98 Å, where In had 6 O at 2.11 to 2.21 Å. At a charge of 0, with three unpaired electrons and 97% of the atoms' spin on one Cr, it has 6 O at 2.02 Å, where In had 6 O at 2.11 to 2.21 Å.", "In HSE06 some of the charge is in a band at a charge of −1, so that state is left out.", "At a charge of +3, HSE06 leaves a force of 1.2 eV/Å, net of any in the perfect cell, on an atom of a localised state that misses being stable by 0.23 eV, so that state might gain up to some tenths of an eV by relaxing.", "At a charge of +1 and −1 at least one starting structure didn't settle, or rearranged the whole cell, and is left out. Where Cr has a partly filled d or f shell, its levels are less sure, since its structures and spins come from semilocal functionals, and a hybrid too can misplace such a shell.", "HSE06 often makes so wide a gap too narrow, by a few tenths of an eV or, in the widest, by over 2 eV, so levels may lie further from one edge or both than is given, and one just inside the true gap may be missed.", "The remaining notes are on the crystal's structure and ground state.", "An estimate puts this formula's other structure higher. It rests on a stored DFT result in our DFT code's r²SCAN+rVV10, shifted by a fit to the scale of our DFT code's r²SCAN. Only the shift depends on a structure that a learned potential relaxed."]}, "run_times": {"this_property": ["Our DFT code, r²SCAN single point (27 atoms, 36 k-points): 20 s on 4 vCPUs (Intel Xeon 6975P-C).", "Our DFT code, HSE06 single point with band energies (27 atoms, 36 k-points, bands at 1 k-point): 66 s on 16 vCPUs (AMD EPYC).", "Our DFT code, r²SCAN single point with band energies (27 atoms, 72 k-points, bands at 4 k-points): 27 s on 4 vCPUs (Intel Xeon 6975P-C).", "Our DFT code, r²SCAN DFPT Γ-point phonons, permittivity and Born charges with their ground state (27 atoms, 45 k-points, further k-points of its own for the field's response): 2.2 min on 16 vCPUs (AMD EPYC).", "pydefect, finite-size charge corrections, 30 runs: 2 to 3 s each on 4 vCPUs, summing to 68 s.", "Its runs, timed or not, include those on the perfect crystal, and the semilocal search for the defect's structures."]}}